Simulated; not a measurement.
{"formula": "C4H5N3", "space_group": "C2/c", "property": "orbital make-up of the electronic states", "method": {"name": "r²SCAN+rVV10, with Löwdin's projections of the states", "program": "our DFT code", "known_error": "In our tests on 61 crystals, our DFT code and VASP agreed within 0.05 eV on a centre and 1 point on a share nine times in ten, but another choice of orbitals often changes a share by 10 to 60% of itself, and typically moves a centre by 0.1 eV, or by 0.3 for an early metal's d and 0.7 for a metal's p."}, "notes": ["Our DFT code projects the states on free atoms' orbitals, made orthogonal by Löwdin's method, and our own script averages over energy, so counts and shares are approximate.", "A shell's centre is the mean energy of the middle 80% of its filled states, over all its element's atoms, and its marks are the means around their 10% and 90% points. Its count includes its share of the bonds, so a formally empty shell has one too.", "What a shell has below the lowest energy that is counted, as in the 2s bands of N, O and F, is left out, so its count can be short.", "Energies are from the valence-band top, and states are counted down to −12 eV. A shell may have gaps between its marks, so its centre is a mean and needn't be a level. Weight in a distant band can pull a mark far out, and the centre too.", "The shares of the highest filled and the lowest empty state are means over any states that are degenerate with them. Those within 0.3 eV can differ, since a flatter band nearby can outweigh that state.", "The rest of the states lies in shells that aren't named, such as most elements' outer s, or in no orbital, as between the atoms.", "The remaining notes are on the crystal's structure and ground state.", "In a crystal of molecules, the gap in r²SCAN+rVV10 was typically 35 to 45% narrower than by G₀W₀ in our tests."], "caution": "The crystal's structure or ground state is in some doubt; see the notes after the results.", "values": {"filled_shells": {"C 2p": {"electrons_per_atom": 2.5, "centre_eV": -5.67, "lower_mark_eV": -9.5, "upper_mark_eV": -1.2}, "H 1s": {"electrons_per_atom": 0.6, "centre_eV": -6.8, "lower_mark_eV": -9.7, "upper_mark_eV": -3.7}, "N 2p": {"electrons_per_atom": 3.7, "centre_eV": -4.67, "lower_mark_eV": -9.5, "upper_mark_eV": -0.8}}, "shares_within_0.3_eV_of_the_valence_band_top_percent": {"C 2p": 52, "N 2p": 46, "the rest": 2}, "shares_within_0.3_eV_of_the_conduction_band_bottom_percent": {"C 2p": 59, "N 2p": 35, "the rest": 5}, "shares_of_the_highest_filled_state_percent": {"C 2p": 54, "N 2p": 45, "the rest": 2}, "shares_of_the_lowest_empty_state_percent": {"C 2p": 61, "N 2p": 33, "the rest": 6}}, "structure": {"cell": {"a": 7.455, "b": 10.02, "c": 6.499, "beta": 119.75}, "sites": [["C", "4e", 0, 0.0989, 0.25], ["C", "4e", 0, 0.3688, 0.25], ["C", "8f", 0.1382, 0.2928, 0.2089], ["H", "4e", 0, -0.0093, 0.25], ["H", "8f", 0.1162, 0.4455, 0.7461], ["H", "8f", 0.2503, 0.3422, 0.1739], ["N", "4e", 0, 0.503, 0.25], ["N", "8f", 0.1383, 0.1602, 0.2098]], "relaxed_in": "r²SCAN+rVV10", "starting_structure": "a measured one from the Crystallography Open Database"}, "ground_state": {"method": "r²SCAN+rVV10", "program": "our DFT code", "energy_above_hull_meV_per_atom": 179, "magnetic_order": "none"}, "notes_on_the_results": {"notes": ["The remaining notes are on the crystal's structure and ground state.", "Its volume ends 8% smaller than in the measured structure from which it began. The calculation leaves out thermal and zero-point expansion.", "Learned potentials relaxed some other structures of this formula and put them higher, and DFT didn't calculate them, so one may still be lower."]}, "run_times": {"this_property": ["Our DFT code, r²SCAN+rVV10 single point with density of states (24 atoms, 5×5×5 k-mesh, 10×10×10 k-mesh for the density of states): 27 s on 16 vCPUs (AMD EPYC)."]}}